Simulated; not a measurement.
{"formula": "MnRhTaO6", "space_group": "P4_2nm", "property": "altermagnetism and spin splitting", "method": {"name": "r²SCAN+U (U = 1.7 eV on Mn)", "program": "dft", "known_error": "Its classing of a given order agreed with a second analysis for all 137 antiferromagnets in our tests, so it is as sure as the calculated order and structure."}, "notes": ["These values belong to the calculated collinear order, which may well not be the real one, and another order would have others.", "In the calculated order, spins are opposed in half of the Mn–Mn pairs at 4.61 Å and in half at 5.52 Å. The real crystal's pattern can be another.", "The values leave out spin–orbit coupling.", "The remaining notes are on the crystal's structure and ground state.", "In our tests on oxides, the gap in r²SCAN with a U missed measured ones by 0.5 eV on average, and was about as often too wide as too narrow.", "r²SCAN+U can choose the wrong magnetic order, or give one to a crystal that really has none."], "structure": {"cell": {"a": 4.61, "c": 8.92}, "sites": [["Mn", "2a", 0, 0, 0], ["Rh", "2a", 0, 0, 0.3366], ["Ta", "2a", 0, 0, 0.6613], ["O", "4c", 0.1928, 0.1928, 0.1602], ["O", "4c", 0.1896, 0.1896, 0.8365], ["O", "4c", 0.2099, 0.2099, 0.5064]], "relaxed_in": "r²SCAN+U (U = 1.7 eV on Mn)", "starting_structure": "a calculated one from the Alexandria database"}, "values": {"is_altermagnet": false, "largest_spin_moment_within_a_sphere_μB": 2.63, "best_other_order_less_best_altermagnet_meV_per_magnetic_atom": -6.7}, "ground_state": {"method": "r²SCAN+U", "program": "dft", "energy_above_hull_meV_per_atom": 22, "magnetic_order": "antiferromagnetic"}, "notes_on_the_results": {"notes": ["It isn't an altermagnet, since a translation takes one spin's atoms to the other's, which makes the two spins' bands the same at every k-point. Of the orders that were searched, the best altermagnet lies 6.7 meV per Mn higher. That compares the best order of each sort on the structure and k-points of the search's rougher runs, and so leaves out what each gains by relaxing."]}}